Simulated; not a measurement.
{"formula": "KCrBrCl2", "space_group": "P4/mmm", "property": "plasma frequency and Fermi velocity", "method": {"name": "r²SCAN+U+rVV10 (U = 1 eV on Cr)", "program": "The DFT code and BoltzTraP2 26.3.1", "known_error": "In our tests on 28 metals, its plasma frequencies missed the measured ones by 13% in the median and were mostly too high, most of all in the magnets Fe and FeSn, at 1.7 and 2.6 times the measured."}, "notes": ["BoltzTraP2 interpolated the bands from 164 irreducible k-points. The sums over the Fermi surface are at 300 K, without spin–orbit coupling. The plasma frequency is Drude's, unscreened. All electrons are taken to have one mean free path λ, which isn't calculated. Correlations that make electrons heavier are left out.", "These figures depend on the U, and this method can leave a real Mott insulator metallic.", "These are the figures of the magnetic order that is given, and can change much with that order.", "The remaining notes are on the crystal's structure and ground state.", "r²SCAN+U+rVV10 can choose the wrong magnetic order, or give one to a crystal that really has none."], "caution": "The crystal's structure or ground state is in some doubt; see the notes after the results.", "structure": {"cell": {"a": 4.894, "c": 5.289}, "sites": [["K", "1a", 0, 0, 0], ["Cr", "1d", 0.5, 0.5, 0.5], ["Br", "1c", 0.5, 0.5, 0], ["Cl", "2e", 0, 0.5, 0.5]], "relaxed_in": "r²SCAN+U+rVV10 (U = 1 eV on Cr)", "starting_structure": "a calculated one from the Alexandria database"}, "values": {"plasma_frequency_eV": 2.35, "rms_fermi_velocity_1e5_m_per_s": 5.68, "resistivity_times_mean_free_path_1e-16_ohm_m2": 52.9, "lowest_plasma_frequency_eV": 2.32, "highest_plasma_frequency_eV": 2.41, "resistivity_times_mean_free_path_along_best_axis_1e-16_ohm_m2": 51.9, "resistivity_times_mean_free_path_along_worst_axis_1e-16_ohm_m2": 55.1, "spin_polarisation_of_current_percent": 100}, "ground_state": {"method": "r²SCAN+U+rVV10", "program": "dft", "energy_above_hull_meV_per_atom": 38, "magnetic_order": "ferromagnetic"}, "notes_on_the_results": {"notes": ["The plasma frequency is 2.32 eV in the ab plane and 2.41 along c, with a root mean square of 2.35.", "The resistivity times λ is 51.9 × 10⁻¹⁶ Ω m² in the ab plane and 55.1 along c, with a harmonic mean of 52.9.", "The mean plasma frequency is 2.35 eV for the majority spin and 0.00 eV for the minority spin, which add in squares. In these sums the two spins have 0.17 and 0.00 states per eV and atom. With one relaxation time, the current's spin polarisation is 100%, in favour of the majority spin.", "The remaining notes are on the crystal's structure and ground state.", "The Cr ions lie on a symmetry axis and, by a rough count from the net moment, may have their d level partly filled, and no run started from a Jahn–Teller distortion that alternates from ion to ion. So r²SCAN+U+rVV10 could have missed a gap that needs such a distortion, or an order of the orbitals or charges.", "The crystal comes out as a metal with its U, which suits insulators: a U favours moments, and an order of charges or orbitals that would open a gap can be missed."]}, "run_times": {"this_property": ["r²SCAN+U+rVV10 single point with band energies, 3 runs (5 atoms, 686 k-points, spin-polarised): from 19 s (bands at 320 k-points) to 25 s (bands at 70 k-points) on 16 vCPUs (Intel Xeon), summing to 67 s.", "BoltzTraP2, band interpolation and Boltzmann transport, 2 runs (5 atoms, 2 bands): 4 s (70 irreducible k-points) and 4 s (164 irreducible k-points) on 4 vCPUs (AMD EPYC).", "Together these used 18 vCPU-minutes."]}}